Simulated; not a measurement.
{"formula": "Ca2Au3Si", "space_group": "Cm", "property": "optical response and colour of a metal", "method": {"name": "r²SCAN", "program": "dft", "known_error": "In our tests on 21 metals, its reflectance near 633 nm missed the measured one by 4 percentage points in the median, but by 19 to 28 in copper, TiN and AuAl₂, and in an earlier test by 38 in VN."}, "notes": ["The spectrum is that of independent particles, without local fields or spin–orbit coupling. The free electrons' damping isn't calculated, but taken as 0.1 eV. The transitions between bands are smeared by 0.1 eV, and their lifetimes, which would smooth peaks and dips, are left out.", "A reflectance is a flat surface's at normal incidence, and the colour is that of its mirror reflection in daylight. They and ε are means over polarisations. The film is free-standing and has that mean ε, and the sunlight is AM1.5G. The sphere is far smaller than the wavelength, and a value for a range is a mean over photon energy.", "r²SCAN puts the filled d bands of Au too high, so any transitions from them begin too low, in a true metal by some tenths of an eV.", "The lowest plasmon is taken as the first energy at which ε₁ rises through zero with an ε₂ under 2, or under 5 if that zero is sharp. The strongest peak of energy loss can lie far higher. Over 8 eV ε₁ often grazes zero, so the plasmon can be many eV wide, and another zero could have counted. Its energy hasn't been tested against measurement."], "caution": "The crystal's structure or ground state is in some doubt; see the notes after the results.", "values": {"unscreened_plasma_energy_of_free_electrons_eV": 3.58, "least_unscreened_plasma_energy_over_polarisations_eV": 3.12, "polarisation_of_plasmon_and_onset": "in the direction in which the crystal conducts best", "lowest_plasmon_eV": 11.4, "interband_onset_eV": null, "reflectance_percent": {"450 nm": 55, "550 nm": 55, "633 nm": 55, "650 nm": 55}, "permittivity_at_633_nm": {"ε1": 0.05, "ε2": 16}, "interband_ε2": {"0.5 eV": 35, "0.75 eV": 30, "1 eV": 25, "1.25 eV": 29, "1.5 eV": 25, "2 eV": 16, "3 eV": 9.3, "5 eV": 5.6}, "colour_CIELAB": {"L*": 79, "a*": 1, "b*": 1, "C*": 1}, "sunlight_absorbed_by_an_opaque_piece_percent": 44, "daylight_through_a_10_nm_film_percent": 26, "width_of_hyperbolic_range_eV": 0.0, "absorption_of_a_small_sphere_in_water_um2_per_um3": {"400 to 700 nm": 19, "700 to 1350 nm": 5.7}, "mean_interband_ε2_from_800_to_2500_nm": 29}, "structure": {"cell": {"a": 10.624, "b": 4.505, "c": 7.269, "beta": 132.93}, "sites": [["Ca", "2a", 0, 0, 0], ["Ca", "2a", 0.0984, 0, 0.581], ["Au", "2a", 0.3619, 0, 0.1546], ["Au", "2a", 0.424, 0, 0.6424], ["Au", "2a", 0.7145, 0, 0.386], ["Si", "2a", 0.7291, 0, 0.0433]], "relaxed_in": "r²SCAN", "starting_structure": "a guess, made by putting other elements into another crystal's structure, and relaxing or resizing it with learned potentials"}, "ground_state": {"method": "r²SCAN", "program": "dft", "energy_above_hull_meV_per_atom": 0, "magnetic_order": "none"}, "notes_on_the_results": {"notes": ["The free electrons' plasma energy is 3.58 eV (3.9 at 56° from a, 3.7 along b and 3.1 at 14° from c). The plasmon is given for light polarised in the direction in which the crystal conducts best. That polarisation's ε₁ first rises through zero at 0.71 eV, but with an ε₂ of 35 that is too damped to count as a plasmon. The lowest zero that is sharp, or has little loss, is the plasmon at 11.40 eV.", "For light polarised in the direction in which the crystal conducts best, the ε₂ of the transitions between bands is already over 1 at 0.3 eV, the lowest energy that is looked at, so no onset is given. A clear window, in which it stays under 1 just above the plasmon, is looked for only where the plasmon lies under 5 eV.", "At 633 nm, by axis, ε is −13 + 13i nearly perpendicular to the bc plane, 5.8 + 17i along b and 7.0 + 17i at 9° from c. Depending on the polarisation, the reflectance runs from 46 to 70%, a contrast of 24 points.", "The absorption of a small sphere of it in water has no strong, clear peak between 0.5 and 5 eV, but rises to 72 μm² per μm³ by 5 eV. The sphere's plasmon needs ε₁ near −3.5 and a small ε₂.", "From 3.60 eV to 5.48 eV, ε₁ is negative for one polarisation and positive for another, and that is the widest of several such stretches. But to count as hyperbolic it has to be larger in size than ε₂ in both, and no such range is 0.05 eV wide. Within that stretch it comes nearest at 3.92 eV, where ε is −2.5 + 6.7i along b and 1.6 + 6.5i at 23° from c.", "The remaining notes are on the crystal's structure and ground state.", "Learned potentials relaxed some other structures of this formula and put them higher, and DFT didn't calculate them, so one may still be lower."]}, "run_times": {"this_property": ["r²SCAN single point with independent-particle optics (6 atoms, 500 k-points, 47 empty bands): 15 min on 16 vCPUs (AMD EPYC)."]}}